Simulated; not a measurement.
{"formula": "Ba2Nb5O9", "space_group": "P4/mmm", "property": "lattice thermal conductivity", "of": {"temperature_K": 300}, "method": {"name": "the phonons' Boltzmann equation with three-phonon, four-phonon and isotope scattering but none by electrons, and wave-like tunnelling between branches, on forces from r²SCAN", "program": "The DFT code, phono3py 4.13 and FourPhonon 1.3, with our own scripts for the force constants", "known_error": "In our test on six metals, against the lattice's part in published calculations that have the electrons' scattering, three came within 15% and three were about 2 to 4 times too high, and four carbides and nitrides that we checked for their high values were 4 to 9 times too high."}, "notes": ["The conductivity is a mean over directions, for the perfect lattice as it is at 0 K, whether or not that survives to this temperature.", "The force constants were fitted to the forces in 68 randomly displaced supercells, without the long-range forces of Born charges, which need a gap.", "In r²SCAN the crystal has no gap, or one of under 0.1 eV. Heat that electrons carry, which is most of a good metal's, is left out, and so is their scattering of phonons. In our test, InAs, InSb and black phosphorus, whose calculated gaps are under 0.1 eV, came within 13% of their measured conductivities. Cu, TiC and θ-TaN came within 15% of the lattice's part in published calculations that have that scattering, but W was 4 times as high. Al was about 2 to 3.5 times as high as published even without it.", "The strongest bonds set the cubic forces' share, which says little of a loosely held atom.", "The carriers' medians are weighted by the heat that each mode carries, and that of the free path needn't be the product of the other two. These medians follow whichever modes still carry the heat, so more scattering can raise them.", "Branches are counted from the lowest at each wavevector.", "The phonons' mesh has 605 wavevectors, and a listed mode's share of the heat is that of all its equivalent wavevectors together. The modes nearest Γ also stand for the longer waves that the mesh misses, so their shares, and those of the lowest frequencies, depend on the mesh.", "Tunnelling between branches is in the conductivity, and is left out of the shares of the heat and of the medians. Tunnelling isn't calculated again for any figure in grains, with one isotope or without four-phonon scattering.", "The grains' walls are taken to scatter every phonon.", "The heat capacity and the diffusivity too are the vibrations' alone.", "The supercells' electrons are smeared by 0.2 eV, which weakens any anomaly that comes from the Fermi surface.", "Wavevectors q are in the reciprocal axes of the conventional cell."], "values": {"conductivity_W_per_m_K": 9.5, "conductivity_by_axis_W_per_m_K": {"a": 11, "b": 11, "c": 6.0}, "isotopically_pure_conductivity_W_per_m_K": 9.6, "conductivity_in_100_nm_grains_W_per_m_K": 6.4, "lattice_thermal_diffusivity_mm2_per_s": 3.8, "isochoric_heat_capacity_MJ_per_m3_K": 2.51, "heat_carriers": {"median_free_path_nm": 24, "median_speed_km_per_s": 3.1, "median_lifetime_ps": 9.4, "percent_of_heat_capacity_that_carries_half_the_heat": 1.9}, "frequency_below_which_heat_is_carried_cm-1": {"50%": 90, "90%": 328}, "percent_of_heat_by_frequency_cm-1": {"0 to 100": 51, "100 to 200": 21, "200 to 300": 16, "300 to 400": 4, "400 to 500": 1, "500 to 600": 5, "over 600": 2}, "percent_of_heat_by_branch": {"1": 18, "2": 15, "3": 14, "4": 2, "5": 2, "6": 1, "7 to 48": 48}, "modes_that_carry_the_most_heat": [{"branch": 3, "at": "q = (0, 0, 1/5)", "equivalent_wavevectors": 2, "frequency_cm-1": 36, "speed_km_per_s": 6.4, "lifetime_ps": 100, "percent_of_heat": 4.1}, {"branch": 1, "at": "q = (1/11, 0, 1/5)", "equivalent_wavevectors": 8, "frequency_cm-1": 35, "speed_km_per_s": 3.7, "lifetime_ps": 60, "percent_of_heat": 3.7}, {"branch": 2, "at": "q = (1/11, 0, 0)", "equivalent_wavevectors": 4, "frequency_cm-1": 28, "speed_km_per_s": 3.8, "lifetime_ps": 83, "percent_of_heat": 3.5}, {"branch": 3, "at": "q = (1/11, 0, 1/5)", "equivalent_wavevectors": 8, "frequency_cm-1": 61, "speed_km_per_s": 5.7, "lifetime_ps": 23, "percent_of_heat": 3.4}, {"branch": 1, "at": "q = (1/11, 0, 0)", "equivalent_wavevectors": 4, "frequency_cm-1": 27, "speed_km_per_s": 3.7, "lifetime_ps": 74, "percent_of_heat": 3.0}, {"branch": 2, "at": "q = (1/11, 0, 1/5)", "equivalent_wavevectors": 8, "frequency_cm-1": 37, "speed_km_per_s": 3.7, "lifetime_ps": 46, "percent_of_heat": 2.8}, {"branch": 3, "at": "q = (1/11, 0, 0)", "equivalent_wavevectors": 4, "frequency_cm-1": 53, "speed_km_per_s": 6.2, "lifetime_ps": 25, "percent_of_heat": 2.8}, {"branch": 1, "at": "q = (1/11, 1/11, 0)", "equivalent_wavevectors": 4, "frequency_cm-1": 39, "speed_km_per_s": 3.6, "lifetime_ps": 51, "percent_of_heat": 1.6}], "heat_capacity_weighted_anharmonic_linewidth_percent_of_frequency": 1.2, "cubic_forces_at_classical_thermal_displacements_percent_of_harmonic": 14, "four_phonon_percent_of_heat_carrying_phonons_scattering": 6, "tunnelling_percent_of_conductivity": 3}, "structure": {"cell": {"a": 4.179, "c": 12.246}, "sites": [["Ba", "2g", 0, 0, 0.1682], ["Nb", "1c", 0.5, 0.5, 0], ["Nb", "2e", 0, 0.5, 0.5], ["Nb", "2h", 0.5, 0.5, 0.337], ["O", "1b", 0, 0, 0.5], ["O", "2f", 0, 0.5, 0], ["O", "2h", 0.5, 0.5, 0.1607], ["O", "4i", 0, 0.5, 0.3273]], "relaxed_in": "r²SCAN", "starting_structure": "a measured one from the Crystallography Open Database"}, "ground_state": {"method": "r²SCAN", "program": "dft", "energy_above_hull_meV_per_atom": 0, "magnetic_order": "none"}, "notes_on_the_results": {"notes": ["The conductivity would be 7% higher without four-phonon scattering, and unchanged in the relaxation-time approximation.", "Our own correction for the longest sound waves, which phono3py's mesh samples poorly, gives 11% of the conductivity.", "A separate calculation of its harmonic spectrum, by frozen waves, found no imaginary mode at its own wavevectors."]}, "run_times": {"this_property": ["Drawing of randomly displaced supercells: 1 s on 4 vCPUs (Intel Xeon).", "r²SCAN single point, 72 runs: from 20 s (48 atoms, 24 k-points) to 4.8 min (80 atoms, 48 k-points) on 16 vCPUs, summing to 83 min.", "phono3py and FourPhonon, phonon Boltzmann transport with three-phonon scattering and randomly sampled four-phonon processes, after a fit of force constants to given forces (16 atoms, 605 three-phonon q-points): 4.5 min on 16 vCPUs (AMD EPYC).", "Together these used 23 vCPU-hours."]}}